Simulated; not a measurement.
{"formula": "Mg4HgS5", "space_group": "R3m", "property": "refractive index and optical absorption", "method": {"name": "r²SCAN by independent particles, moved to HSE06's gap, without excitons, local fields, phonons or spin–orbit coupling", "program": "dft", "known_error": "In our tests on 54 crystals with direct gaps over 1.2 eV, it missed the refractive index measured below the gap by 3% on average, while Abbe numbers were about a quarter too high, and absorption near the edge was often only half the measured."}, "notes": ["If p, d or f levels of Hg form a band edge, spin–orbit coupling mixes them, which can shrink the spread between polarisations.", "The onsets share the error of HSE06's gap. In our tests on 150 semiconductors to which it gave 1 to 4 eV, HSE06 missed the measured gap by 0.3 eV on average, and was up to about 1 eV too narrow in ionic ones.", "The remaining notes are on the crystal's structure and ground state.", "The gap in r²SCAN is typically 20 to 30% too narrow, by our tests."], "structure": {"cell": {"a": 4.044, "c": 49.429}, "sites": [["Mg", "3a", 0, 0, 0], ["Mg", "3a", 0, 0, 0.1969], ["Mg", "3a", 0, 0, 0.3988], ["Mg", "3a", 0, 0, 0.7978], ["Hg", "3a", 0, 0, 0.597], ["S", "3a", 0, 0, 0.1472], ["S", "3a", 0, 0, 0.3492], ["S", "3a", 0, 0, 0.5454], ["S", "3a", 0, 0, 0.7482], ["S", "3a", 0, 0, 0.9505]], "relaxed_in": "r²SCAN", "starting_structure": "a calculated one from the Alexandria database"}, "values": {"refractive_index_at_long_wavelengths": 2.11, "electronic_permittivity": 4.46, "refractive_index_at_589_nm": 2.26, "refractive_index_at_589_nm_by_polarisation": {"across c": 2.29, "along c": 2.2}, "birefringence_at_long_wavelengths": 0.007, "birefringence_at_589_nm": 0.094, "abbe_number": null, "onset_of_direct_absorption_at_1_per_μm_eV": 2.29, "onset_above_band_gap_eV": 0.01, "onset_of_direct_absorption_at_10_per_μm_eV": 4.23, "direct_absorption_at_589_nm_per_μm": 0, "efficiency_of_an_ideal_solar_cell_0.5_μm_thick_by_direct_absorption_percent": 16.3}, "ground_state": {"method": "r²SCAN", "program": "dft", "energy_above_hull_meV_per_atom": 38, "magnetic_order": "none"}, "notes_on_the_results": {"notes": ["Every transition is moved up by 0.56 eV, which makes the least direct gap 2.28 eV, as in HSE06. That is also its band gap.", "The transition across r²SCAN's least direct gap, at Γ, is allowed: its Kane energy 2|p|²/m is 4.1 eV, as a mean over polarisations (6.2 across c and 0.00 along c). That is summed over the 2 transitions within about 0.03 eV of the lowest.", "Some polarisation reaches 1 per μm at 2.28 eV, and at 3.06 eV all of them do, a spread of 0.78 eV. By axis, it is first reached at 2.28 eV across c and 3.06 eV along c.", "Up to 9 eV, the mean ε₂, smoothed, has peaks of 0.85 at 2.5 eV and 8.4 at 7.2 eV.", "The mean index rises by 0.0468 from 656 to 486 nm, for an Abbe number of 27.0, which doesn't count, since the crystal absorbs at or near those wavelengths.", "Sunlight (AM1.5G) offers 9.2 mA/cm² above the band gap of 2.28 eV, of which a film 500 nm thick on a mirror, with no reflection at its front, absorbs 8.9. With only the radiative loss of a perfect absorber with that gap, a film's efficiency would be 16.3%."]}, "run_times": {"this_property": ["HSE06 single point (10 atoms, 49 k-points): 32 s on 16 vCPUs (AMD EPYC).", "r²SCAN single point with independent-particle optics, 2 runs (10 atoms, 100 k-points): 13 s (1 k-point for the optics, 18 empty bands) and 1.9 min (44 empty bands) on 4 vCPUs (AMD EPYC).", "Together these used 17 vCPU-minutes."]}}